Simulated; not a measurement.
{"formula": "Na3LaHo2Se6", "space_group": "C2/m", "property": "electric field gradients and quadrupole couplings", "method": {"name": "r²SCAN+rVV10", "program": "our DFT code", "known_error": "In our tests on 74 crystals, 83 quadrupole couplings of various elements lay typically 10% from the measured ones, and within 25% four times in five, though small ones can be far off."}, "notes": ["The gradients are for atoms at rest. Vzz is the tensor's principal value of largest size. A coupling is the size of eQVzz/h, for the isotope's tabulated quadrupole moment Q (Stone, IAEA, INDC(NDS)-0833, 2021). A site's number counts its element's sites in the structure's order.", "Any hyperfine field from the 4f moments of Ho is left out.", "The remaining notes are on the crystal's structure and ground state.", "Ho is calculated as trivalent, with its 4f electrons held in the core, so their moment and levels are left out. Its PAW file is pslibrary's, regenerated with an added f projector that was set by agreement with VASP.", "The gap in r²SCAN+rVV10 is usually too narrow, but the 4f levels that are left out, above all Pr's and Tb's, can really lie inside a wide gap, and make the real one narrower still."], "structure": {"cell": {"a": 7.228, "b": 12.527, "c": 7.27, "beta": 109.43}, "sites": [["Na", "2a", 0, 0, 0], ["Na", "4g", 0, 0.3354, 0], ["La", "2d", 0, 0.5, 0.5], ["Ho", "4h", 0, 0.167, 0.5], ["Se", "4i", 0.2317, 0, 0.7355], ["Se", "8j", 0.2481, 0.1735, 0.2654]], "relaxed_in": "r²SCAN+rVV10", "starting_structure": "a calculated one from the Alexandria database"}, "values": {"sites": {"Na1": {"Vzz_1e21_V_per_m2": -0.41, "asymmetry": 0.16, "Vzz_axis": "towards a neighbouring Se", "isotope": "23Na", "quadrupole_coupling_size_MHz": 1.02, "highest_NQR_line_MHz": 0.513}, "Na2": {"Vzz_1e21_V_per_m2": 0.21, "asymmetry": 0.59, "Vzz_axis": "towards a neighbouring Se", "isotope": "23Na", "quadrupole_coupling_size_MHz": 0.526, "highest_NQR_line_MHz": 0.278}, "La": {"Vzz_1e21_V_per_m2": 3.95, "asymmetry": 0.13, "isotope": "139La", "quadrupole_coupling_size_MHz": 19.7, "highest_NQR_line_MHz": 4.21}, "Ho": {"Vzz_1e21_V_per_m2": null}, "Se1": {"Vzz_1e21_V_per_m2": -2.51, "asymmetry": 0.04}, "Se2": {"Vzz_1e21_V_per_m2": -2.36, "asymmetry": 0.24}}}, "ground_state": {"method": "r²SCAN+rVV10", "program": "our DFT code", "energy_above_hull_meV_per_atom": 8, "magnetic_order_without_4f_moments": "none"}, "notes_on_the_results": {"notes": ["In 10²¹ V/m², Vzz comes out as +1.2 (asymmetry 0.26) at Ho. That isn't given as a value, since the 4f electrons are frozen as a round shell, which leaves out their own gradient."]}, "run_times": {"this_property": ["Our DFT code, r²SCAN+rVV10 single point with electric field gradients (12 atoms, 5×5×5 k-mesh): 7 s on 16 vCPUs (AMD EPYC)."]}}